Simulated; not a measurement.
{"formula": "Sr3Ca7Pt4", "space_group": "C2/m", "property": "plasma frequency and Fermi velocity", "method": {"name": "r²SCAN", "program": "The DFT code and BoltzTraP2 26.3.1", "known_error": "In our tests on 28 metals, its plasma frequencies missed the measured ones by 13% in the median and were mostly too high, most of all in the magnets Fe and FeSn, at 1.7 and 2.6 times the measured."}, "notes": ["BoltzTraP2 interpolated the bands from 1031 irreducible k-points. The sums over the Fermi surface are at 300 K, without spin–orbit coupling. The plasma frequency is Drude's, unscreened. All electrons are taken to have one mean free path λ, which isn't calculated. Correlations that make electrons heavier are left out."], "values": {"plasma_frequency_eV": 1.93, "rms_fermi_velocity_1e5_m_per_s": 2.61, "resistivity_times_mean_free_path_1e-16_ohm_m2": 37.7, "lowest_plasma_frequency_eV": 1.7, "highest_plasma_frequency_eV": 2.05, "resistivity_times_mean_free_path_along_best_axis_1e-16_ohm_m2": 33.7, "resistivity_times_mean_free_path_along_worst_axis_1e-16_ohm_m2": 46.9}, "structure": {"cell": {"a": 18.359, "b": 4.567, "c": 11.778, "beta": 121.34}, "sites": [["Sr", "2a", 0, 0, 0], ["Sr", "4i", 0.3086, 0, 0.2879], ["Ca", "2c", 0, 0, 0.5], ["Ca", "4i", 0.1735, 0, 0.4242], ["Ca", "4i", 0.3165, 0, 0.9734], ["Ca", "4i", 0.4906, 0, 0.7368], ["Pt", "4i", 0.111, 0, 0.8271], ["Pt", "4i", 0.3207, 0, 0.7204]], "relaxed_in": "r²SCAN", "starting_structure": "a calculated one from the Alexandria database"}, "ground_state": {"method": "r²SCAN", "program": "dft", "energy_above_hull_meV_per_atom": 97, "magnetic_order": "none"}, "notes_on_the_results": {"notes": ["The plasma frequency is 2.05 eV along b, 2.02 at 12° from [101] and 1.70 at 16° from [10−1], with a root mean square of 1.93. On their own k-mesh, these sums have 0.63 states per eV and atom at the Fermi level.", "The resistivity times λ is 33.7 × 10⁻¹⁶ Ω m² along b, 34.9 at 18° from the normal to the bc plane and 46.9 at 18° from c, with a harmonic mean of 37.7."]}, "run_times": {"this_property": ["r²SCAN single point with band energies, 7 runs (14 atoms, 120 k-points): from 15 s (bands at 58 k-points) to 90 s (bands at 1,031 k-points) on 16 vCPUs (Intel Xeon), summing to 4.6 min.", "BoltzTraP2, band interpolation and Boltzmann transport, 4 runs (14 atoms, 7 bands): from 2 s (148 irreducible k-points) to 8 s (1,031 irreducible k-points) on 4 vCPUs, summing to 16 s.", "Together these used 75 vCPU-minutes."]}}